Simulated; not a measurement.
{"formula": "Nb3WIr4", "space_group": "Pmmm", "property": "vacancy", "of": {"defect": "Ir vacancy", "site": ["Ir", "1f", 0.5, 0.5, 0], "charge": 0}, "method": {"name": "r²SCAN supercell, relaxed in a fixed cell", "program": "dft", "known_error": "In 25 pure metals the vacancy's energy was 0.3 eV from the measured one on average and up to 1.1 eV off; no alloy or metallic compound was checked, and of magnetic compounds only two oxides, whose O vacancies were 0.3 and 0.9 eV too high."}, "notes": ["It is in a supercell of 64 atoms that repeats every 11.1 Å.", "In the compound the chemical potential of Ir is at most its element's, and wherever it is lower, the vacancy costs less by as much.", "An element's sites are numbered in the order in which the structure lists them.", "The values leave out spin–orbit coupling."], "values": {"formation_energy_with_its_atom_put_in_its_element_eV": 3.16, "the_same_with_no_atom_moved_eV": 3.56, "element_as": "fcc Ir (space group Fm-3m)", "change_of_net_moment_muB": 0.0}, "structure": {"cell": {"a": 3.884, "b": 3.999, "c": 8.042}, "sites": [["Nb", "1a", 0, 0, 0], ["Nb", "2r", 0, 0.5, 0.2605], ["W", "1c", 0, 0, 0.5], ["Ir", "1f", 0.5, 0.5, 0], ["Ir", "1h", 0.5, 0.5, 0.5], ["Ir", "2s", 0.5, 0, 0.2542]], "relaxed_in": "r²SCAN", "starting_structure": "a calculated one from the Alexandria database"}, "ground_state": {"method": "r²SCAN", "program": "dft", "energy_above_hull_meV_per_atom": 23, "magnetic_order": "none"}, "notes_on_the_results": {"notes": ["Of the sites that DFT relaxed, the cheapest is Ir1.", "Relaxing moves the nearest atoms: 8 Nb by 0.02 Å inwards on average; 4 Ir by 0.02 Å outwards.", "A learned potential (PET-OMat) gave DFT its first guesses, and found no other low minimum by pushing the atoms around this vacancy. Also relaxed: Ir3, 0.16 eV higher (its largest move is Ir's 0.18 Å); Ir2, 0.27 eV higher (its largest move is Nb's 0.12 Å). Part of that comparison is only on the relaxation's coarser k-points."]}, "run_times": {"this_property": ["The learned potential PET-OMat, relaxations of a supercell with a vacancy (63 atoms, 3 defect positions): 44 s on 16 vCPUs (AMD EPYC).", "r²SCAN relaxation in a fixed cell, 4 runs (16 k-points): from 42 s (63 atoms, 7 steps) to 98 s (63 atoms, 6 steps) on 16 vCPUs (Intel Xeon), summing to 4.6 min.", "r²SCAN single point, 12 runs: from 17 s (8 atoms, 1,152 k-points) to 3.9 min (63 atoms, 144 k-points) on 16 vCPUs (Intel Xeon), summing to 17 min.", "r²SCAN single point (8 atoms, 128 k-points): 10 s on 4 vCPUs (Intel Xeon).", "Together these used 6.0 vCPU-hours.", "Its runs, timed or not, include those on the perfect crystal, but not any shared ones behind its element's energy."]}}